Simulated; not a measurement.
{"formula": "K3FeF6", "space_group": "Fm-3m", "property": "phonon spectrum", "method": {"name": "harmonic phonons by finite displacements in r²SCAN+U", "program": "Our DFT code for the forces and phonopy 4.13 for the interpolation, with our own scripts for the force constants and sums", "known_error": "In our tests of r²SCAN, 11 of 136 crystals with a measured structure had an imaginary mode, and in 7 crystals whose lowest mode was at 20i to 73i cm⁻¹, VASP's lay within 9 cm⁻¹ of it."}, "notes": ["The force constants are from frozen waves at 4 distinct wavevectors, on a superlattice that is at least 12 Å across.", "Its magnetic state has less symmetry than its space group, as has any distortion that comes with it, which can split modes, and where it makes two kinds of one named point, the softer is listed.", "The LO–TO splitting is from Born charges and ε∞ found by perturbation theory in our DFT code with PBEsol+U, on the crystal as relaxed in PBEsol+U, with a U of 3.5 eV on Fe, so the longitudinal modes and the highest frequency are less sure than the rest.", "The optical frequencies at Γ are without the shift of the longitudinal modes.", "The zone's boundary is listed only where a wave doubles the cell.", "The dispersion's lines are in the reciprocal axes of the conventional cell, and run from Γ up to the wave that doubles the primitive cell. A point with * is interpolated, which is least sure for the lowest branches, and can make a real mode imaginary. At ζ = 0 the longitudinal modes have their shift for that direction. The moments make some equivalent directions unlike. Each line is only one of those, and its indices don't say which.", "A negative frequency is an imaginary one.", "The remaining notes are on the crystal's structure and ground state.", "In our tests on five chlorides and bromides, the gap in r²SCAN with a U was up to 1.5 eV too narrow. We have tested no fluoride, whose gap may be several eV too narrow.", "r²SCAN+U can choose the wrong magnetic order, or give one to a crystal that really has none."], "caution": "Some of these results are doubtful; see the notes after them.", "values": {"has_imaginary_modes": true, "most_imaginary_frequency_cm-1": -97, "most_imaginary_at": "Γ", "highest_frequency_cm-1": 563, "optical_frequencies_at_gamma_cm-1": [-97, -97, -97, 14, 14, 14, 49, 49, 49, 107, 107, 107, 183, 183, 183, 235, 235, 235, 280, 280, 280, 415, 415, 494, 494, 494, 553], "highest_longitudinal_frequency_at_gamma_cm-1": 563, "frequencies_at_zone_boundary_cm-1": {"X": [-96, -69, -69, -47, -47, 33, 45, 45, 66, 66, 81, 112, 117, 129, 129, 179, 179, 184, 210, 210, 243, 290, 290, 309, 415, 461, 497, 497, 506, 550], "L": [-87, -82, -82, 18, 18, 44, 44, 51, 74, 74, 77, 99, 120, 131, 131, 186, 186, 194, 222, 222, 246, 264, 264, 284, 423, 423, 491, 491, 555, 562]}, "dispersion_cm-1": {"(ζ, 0, 0)": {"ζ = 0": [-97, -97, -97, 0, 0, 0, 14, 14, 49, 49, 49, 107, 107, 107, 110, 183, 183, 213, 235, 235, 235, 280, 280, 285, 415, 415, 494, 494, 553, 562], "ζ = 1/2*": [-96, -84, -84, -34, -34, 28, 28, 42, 61, 61, 86, 112, 117, 117, 126, 181, 181, 190, 223, 223, 239, 281, 286, 286, 415, 433, 496, 496, 545, 553], "ζ = 1": [-96, -69, -69, -47, -47, 33, 45, 45, 66, 66, 81, 112, 117, 129, 129, 179, 179, 184, 210, 210, 243, 290, 290, 309, 415, 461, 497, 497, 506, 550]}, "(ζ, ζ, 0)": {"ζ = 0": [-97, -97, -97, 0, 0, 0, 14, 14, 49, 49, 49, 107, 107, 107, 110, 183, 183, 213, 235, 235, 235, 280, 280, 285, 415, 415, 494, 494, 553, 562], "ζ = 1/2*": [-85, -84, -83, -19, 24, 33, 33, 53, 70, 70, 77, 112, 116, 119, 133, 181, 187, 193, 223, 227, 231, 263, 281, 295, 423, 425, 491, 499, 548, 554], "ζ = 1": [-96, -69, -69, -47, -47, 33, 45, 45, 66, 66, 81, 112, 117, 129, 129, 179, 179, 184, 210, 210, 243, 290, 290, 309, 415, 461, 497, 497, 506, 550]}, "(ζ, ζ, ζ)": {"ζ = 0": [-97, -97, -97, 0, 0, 0, 14, 14, 49, 49, 49, 107, 107, 107, 110, 183, 183, 213, 235, 235, 235, 280, 280, 285, 415, 415, 494, 494, 553, 562], "ζ = 1/4*": [-92, -90, -90, 22, 22, 35, 36, 36, 58, 58, 75, 103, 106, 118, 118, 186, 186, 205, 228, 228, 241, 272, 272, 285, 419, 419, 493, 493, 554, 562], "ζ = 1/2": [-87, -82, -82, 18, 18, 44, 44, 51, 74, 74, 77, 99, 120, 131, 131, 186, 186, 194, 222, 222, 246, 264, 264, 284, 423, 423, 491, 491, 555, 562]}}, "density_of_states": {"bin_width_cm-1": 40, "percent_of_modes": [10, 11, 10, 6, 10, 10, 4, 6, 0, 0, 6, 1, 7, 6, 0], "percent_imaginary": 13.2}, "mean_frequency_cm-1": null, "zero_point_energy_meV_per_atom": null, "vibrational_entropy_J_per_K_mol_atoms": null, "isochoric_heat_capacity_J_per_K_mol_atoms": null}, "structure": {"cell": {"a": 8.787}, "sites": [["K", "4a", 0, 0, 0], ["K", "8c", 0.25, 0.25, 0.25], ["Fe", "4b", 0.5, 0.5, 0.5], ["F", "24e", 0.28, 0, 0]], "relaxed_in": "r²SCAN+U (U = 2.5 eV on Fe)", "starting_structure": "a calculated one from the Materials Cloud three-dimensional crystals database, as copied in the data set Massive Atomic Diversity"}, "ground_state": {"method": "r²SCAN+U", "program": "our DFT code", "energy_above_hull_meV_per_atom": 34, "magnetic_order": "antiferromagnetic", "kind_of_order_is_decided_in_this_method": false}, "notes_on_the_results": {"notes": ["There are imaginary modes at 4 of the 4 wavevectors that were calculated. The lowest calculated mode is 97i cm⁻¹ at Γ. It has 100% of its kinetic energy on F. F moves furthest. So the crystal would distort at 0 K, unless zero-point motion prevents it. Heat can make such a structure stable, which harmonic phonons can't show.", "The sums over the modes don't count as values, since they need every mode to be real. With every imaginary mode, which is 13.2% of all, taken as a real one of the same size, the sums over the zone give a mean frequency of 204 cm⁻¹, a zero-point energy of 37.9 meV per atom, and at 298 K an entropy of 36.5 and a heat capacity of 22.2 J/(K·mol of atoms). The lowest gap in the spectrum runs from 137 to 179 cm⁻¹.", "The forces are those of its calculated antiferromagnetic order at 0 K.", "The remaining notes are on the crystal's structure and ground state.", "The crystal lies 34 meV per atom above another structure of this formula, one built by analogy with a form of Na₃FeF₆, in space group P2_1/c.", "The magnetic order is undecided, since the lowest states are too close to rank with confidence.", "The gap depends on the order: in r²SCAN+U and on the same k-points, another state, with a net moment of 5.0 μB per formula unit, has a gap that is 0.13 eV narrower."]}, "run_times": {"this_property": ["Our DFT code, r²SCAN+U single point (20 atoms, 32 k-points, spin-polarised): 25 s on 4 vCPUs (AMD EPYC).", "Our DFT code, r²SCAN+U single point, 35 runs (spin-polarised): from 9 s (20 atoms, 32 k-points) to 21 s (40 atoms, 16 k-points) on 16 vCPUs (AMD EPYC), summing to 8.8 min.", "Our DFT code, PBEsol+U single point, 2 runs (20 atoms, spin-polarised): 9 s (32 k-points) and 17 s (108 k-points) on 4 vCPUs (AMD EPYC).", "Our DFT code, PBEsol+U relaxation (20 atoms, 32 k-points, spin-polarised, 5 steps): 9 s on 16 vCPUs (AMD EPYC).", "Our DFT code, PBEsol+U single point with band energies, 2 runs (20 atoms, 108 k-points, spin-polarised): 15 s (bands at 34 k-points) and 16 s (bands at 40 k-points) on 16 vCPUs (AMD EPYC).", "Our DFT code, PBEsol+U DFPT permittivity and Born charges with their ground state (20 atoms, 32 k-points, further k-points of its own for the field's response, spin-polarised): 18 s on 16 vCPUs (AMD EPYC).", "phonopy, phonon spectrum and thermal properties from given force constants (10 atoms): 5 s on 4 vCPUs (AMD EPYC).", "phonopy, phonon density of states from given force constants (10 atoms): 4 s on 4 vCPUs (AMD EPYC).", "phonopy, phonon dispersion from given force constants (10 atoms): 2 s on 4 vCPUs (AMD EPYC).", "Together these used 2.7 vCPU-hours."]}}